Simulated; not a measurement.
{"formula": "Eu2H3Cl", "space_group": "P-3m1", "property": "relaxed structure and formation energy", "method": {"name": "r²SCAN", "program": "dft", "known_error": "On compounds other than oxides and halides in our tests, it missed measured formation enthalpies by 0.06 eV per atom and volumes by 1.6% on average. Its competing phases and elements may have used any of our builds. Put on one zero, their energies agreed within 0.13 meV per atom in nine of ten, but about one magnetic run in fifty ended in another state."}, "notes": ["A learned potential took the relaxation's first steps, and DFT finished it. No distortion of lower symmetry was looked for, except any that an order of spins or orbitals brings, so the crystal may be unstable against one.", "The hull is built from a list of measured and predicted phases of these elements, in the same method. Most of those were relaxed by a learned potential and then loosely by DFT, which in a few left the potential's cell as it was.", "The formation energy leaves out zero-point energy, which matters with so much hydrogen.", "A label such as H1 counts that element's sites, in the structure's order.", "The formation energy is relative to distorted bcc Eu (antiferromagnetic in r²SCAN), H₂ molecules and Cl₂ molecules.", "Our list of phases has no other structure of this formula, so none was compared.", "r²SCAN can make the volume of a compound of divalent Eu 5% too small.", "r²SCAN can choose the wrong magnetic order, or give one to a crystal that really has none."], "caution": "Some of these results are doubtful; see the notes after them.", "structure": {"cell": {"a": 4.021, "c": 6.755}, "sites": [["Eu", "2d", "1/3", "2/3", 0.2007], ["H", "1a", 0, 0, 0], ["H", "2d", "1/3", "2/3", 0.8457], ["Cl", "1b", 0, 0, 0.5]], "relaxed_in": "r²SCAN", "before_relaxation": {"source": "a calculated one from the Materials Project", "space_group": "P-3m1", "cell": {"a": 4.032, "c": 6.755}, "sites": [["Eu", "2d", "1/3", "2/3", 0.2007], ["H", "1a", 0, 0, 0], ["H", "2d", "1/3", "2/3", 0.8462], ["Cl", "1b", 0, 0, 0.5]]}}, "values": {"formation_energy_eV_per_atom": -1.223, "energy_above_hull_meV_per_atom": 10, "cohesive_energy_eV_per_atom": 3.33, "band_gap_eV": 0.22, "gap_is_direct": false, "least_direct_gap_eV": 0.47, "density_g_per_cm3": 6.01, "volume_Å3_per_atom": 15.76, "magnetic_order": "ferromagnetic", "kind_of_order_is_decided_in_this_method": false, "net_moment_μB_per_formula_unit": 14.0, "dimensions_of_bonding": 3, "is_polar": false, "nearest_neighbours_Å": {"Eu–H": 2.34, "H–H": 2.54, "Eu–Cl": 3.08}, "neighbours": {"Eu": "7 H (3 at 2.34, 1 at 2.40 and 3 at 2.69 Å) and 3 Cl at 3.08 Å", "H1": "6 H at 2.54 Å and 6 Eu at 2.69 Å", "H2": "4 Eu (3 at 2.34 and 1 at 2.40 Å)", "Cl": "6 Eu at 3.08 Å"}, "shortest_distances_of_other_pairs_Å": {"Eu–Eu": 3.57}, "lowest_mixture_of_other_formulas": [{"formula": "Eu7H12Cl2", "space_group": "P-6", "share_of_atoms": 0.7, "formation_energy_eV_per_atom": -0.999, "structure_is_by_analogy": true}, {"formula": "EuHCl", "space_group": "P4/nmm", "share_of_atoms": 0.3, "formation_energy_eV_per_atom": -1.776, "structure_is_from": "the Materials Project"}], "energy_above_that_mixture_meV_per_atom": 10}, "notes_on_the_results": {"notes": ["Through its 7 H and 3 Cl, Eu shares faces with 9 Eu, edges with 3 Eu, and corners with 6 Eu.", "The relaxed crystal is itself among the listed phases, one from the Materials Project, and the Materials Project or the COD lists a sample in its space group.", "The magnetic order is undecided, since the lowest states are too close to rank with confidence.", "The gap depends on the order: in r²SCAN and on the same k-points, another state, with opposed spins and no net moment, has a gap that is 0.19 eV wider.", "The band gap is indirect, from A to L. Both edges of the gap belong to the majority spin. The least direct gap within one spin lies at A. r²SCAN puts europium's filled 4f states too high, so the real gap may be much wider than r²SCAN's."]}, "run_times": {"relaxation_and_ground_state": ["r²SCAN single point, 10 runs (spin-polarised): from 7 s (6 atoms, 243 k-points, light settings) to 16 s (12 atoms, 225 k-points) on 4 vCPUs (AMD EPYC), summing to 1.8 min.", "r²SCAN single point, 5 runs (spin-polarised, light settings): from 6 s (12 atoms, 144 k-points) to 16 s (24 atoms, 128 k-points) on 16 vCPUs (AMD EPYC), summing to 45 s.", "r²SCAN relaxation (6 atoms, 243 k-points, spin-polarised, 6 steps): 11 s on 4 vCPUs (AMD EPYC).", "r²SCAN single point with band energies (6 atoms, 450 k-points, bands at 174 k-points, spin-polarised): 10 s on 16 vCPUs (AMD EPYC).", "r²SCAN single point with band energies, 2 runs (6 atoms, 450 k-points, spin-polarised): 10 s (bands at 15 k-points) and 14 s (bands at 26 k-points) on 4 vCPUs (AMD EPYC).", "Together these used 24 vCPU-minutes."]}}